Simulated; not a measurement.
{"step": "Si3H8* → SiH3SiH2* + SiH3*", "covered_by": "PF3*, 7 in the cell, or 4.4 a nm²", "face": "MnP-type RhSi(011)", "about": "Part of a network of reactions for the thermal atomic layer deposition of RhSi on itself. The slab was cut from the crystal at rev-vdW-DF2's lattice (a = 5.570, b = 3.107, c = 6.393 Å), and is 7.0 Å thick, with its lowest 50% of atoms held and Si outermost. In rev-vdW-DF2 it had the lowest surface energy of 38 endings of 9 low-index faces that aren't polar, each in its smallest cell, at chemical potentials midway between those of the film's equilibria with its two neighbouring solids. In rev-vdW-DF2's tests of this slab with Cl, CO and an adatom, a finer k-mesh than the energies' moved an energy of adsorption by up to 0.02 eV (1.2%), and more held layers by 0.05 eV (3.8%), where the percentages are of those energies' mean size. The film is taken to be this form of the crystal, though it may grow in another, or be amorphous.", "method": "Plane-wave PAW DFT in our DFT code. rev-vdW-DF2 made the structures and vibrations, from starts that learned potentials proposed, and r²SCAN+rVV10, optB88-vdW and RPBE are single points on those structures. optB88-vdW is close kin to rev-vdW-DF2, so their agreement shows little. RPBE has no dispersion, so it binds large fragments too weakly, to the slab and to each other. A star marks what is adsorbed. Energies are electronic, with no zero-point energy unless they say so. PET-MAD ran with D3 dispersion. The slab is Rh48Si48, with its lowest 48 atoms held, in a cell of 1.58 nm² by 27.5 Å, with a dipole correction. Its k-mesh is 2×2 shifted for structures and 2×2 shifted for energies, which are extrapolated from a Gaussian smearing of 0.2 eV. Each energy had a search for lower electronic states. rev-vdW-DF2's also tested for a magnet, and the other methods have spin only where it found one. In a bond or a structure the slab's atoms are marked (s) and the layer's (l), and z is from the slab's highest atom under the layer alone. Atoms count as bonded within 1.22 times the sum of their covalent radii plus 0.1 Å, and hollows of different stacking aren't told apart. Wavenumbers are with the slab held still, so by the reduced mass the stretch of a bond to one of its atoms is too low, by up to about half where that atom is much the lighter. The layer is held still too, so the stretch of a heavy atom's bond to one of its light atoms can be several times too low. The layer's copies are spectators, and whatever the equation names is added to them. Every structure has that same count, which stay whole on the slab but are arranged anew, and its energy is taken against the layer alone, as its own search arranged it, which needn't be the lowest way. What is added can squeeze the spectators into the rest of a small cell, which can cost more than on a wide face at this coverage. Only a metal atom that is added, bare or in a complex, may bond to spectators, and not if one of its ligands is their like. Any other bond to one counts as another species, and so as another step. Whether such a layer would form, or last at a process's temperature, isn't tested here. Each reactant and product is at its lowest found, in a cell of its own with the whole layer. But Si3H8* was sought by landing the free molecule, so a lower form may lie behind a barrier. A path may pass through such a form, and the values still count from the given one.", "the_layer_alone_in_rev-vdW-DF2": {"copies_by_their_bonds": {"P to 1 Rh": 7}}, "search": "The learned potential PET-MAD began 36 scans and 80 guesses with the bonds half made, and refined the lowest. DFT tried 3 of its lowest paths, and a lower one may exist. Moves between sites, of the spectators too, are taken to be faster than the step.", "known_errors": ["Against 15 barriers of small molecules on Ru, Rh, Ir and NiAl, derived from measurements (three are those of functionals that match molecular beams, one of them RPBE), the mean absolute error was 0.41 eV (46% of the mean size) in rev-vdW-DF2, 0.50 (55%) in r²SCAN+rVV10, 0.35 (39%) in optB88-vdW and 0.16 (18%) in RPBE. On average rev-vdW-DF2 put the 7 from the gas 0.56 eV (77%) too low, the 5 splittings on the surface 0.29 eV (31%) too low and the 3 recombinations 0.28 eV (22%) too high. In rev-vdW-DF2, 29 differences between them of over 0.2 eV (0.87 on average) were 58% off, and 86% had the right sign. So rev-vdW-DF2 missed our pass mark (0.2 eV and 25%, with differences under 50% off and 85% right in sign). RPBE met it. Trends between faces are barely tested. No measured case had a halogen, a precursor or a large ligand, or was on Mo or a silicide.", "That check is of clean faces. Among spectators only two values were checked, water's binding among O on Ru and CO's barrier to burning among O on Rh (with 0.44 of a layer, against the measured 0.5), and the mean absolute error was 0.18 eV (20% of the mean size) in rev-vdW-DF2, 0.33 (37%) in r²SCAN+rVV10, 0.18 (21%) in optB88-vdW and 0.27 (30%) in RPBE. These are too few for a pass.", "A lower arrangement may exist. A fragment that is no step's reactant has seldom had such a start.", "It found one for 1 of the 2 that had none.", "In 14 random cases with no spin in the narrower cells, VASP's r²SCAN+rVV10 gave the saddles' heights over their two ends within 0.008 eV of this program's on average (1.0% of their mean size), and 0.04 eV at worst."], "outcome": "On the lowest proposed path DFT couldn't converge this step's saddle, so the barrier is only an estimate, which may be too high or too low. The top is no stationary point: DFT relaxed it with its reacting coordinates held where PET-MAD's path was highest, and with springs on any other bond within the adsorbate that was about to part. Its distances from the slab were held too, as a first relaxation slid away from that point or was otherwise unsound. ", "reaction_energy_eV": {"covered": {"rev-vdW-DF2": -0.48, "r²SCAN+rVV10": -0.86, "optB88-vdW": -0.24, "RPBE": 0.93, "range": "1.79 eV, 285% of their mean size (0.62 eV without RPBE)", "signs": "differ, but only by RPBE's"}, "clean": {"rev-vdW-DF2": -1.73, "r²SCAN+rVV10": -1.83, "optB88-vdW": -1.73, "RPBE": -1.62}}, "in_rev-vdW-DF2": {"apart": {"Si3H8*": "it lies clear of the slab", "SiH3SiH2*": "Si to 1 Rh and 1 Si; H to 1 Si", "SiH3*": "Si to 1 Rh and 1 Si; H to 1 Si"}, "at_the_top": {"bonds_to_the_slab_Å": {"Si8–Rh(s)": [2.34, 2.88]}, "own_bonds_Å": {"Si1–H2": 1.49, "Si1–H3": 1.49, "Si1–H4": 1.49, "Si1–Si5": 2.36, "Si5–H6": 1.48, "Si5–H7": 1.49, "Si8–H9": 1.5, "Si5–H10": 1.7, "Si8–H10": 1.8, "Si8–H11": 1.5}, "bader_charge_e": 0.59, "bader_charges_e": {"Si1": 2.12, "Si5": 1.67, "Si8": 1.75}, "work_function_eV": {"the_layer_alone": 5.37, "with_it": 4.84}, "to_the_nearest_spectators_Å": ["H6–F(l) 2.38", "H9–F(l) 2.84", "Si5–F(l) 3.17"]}}, "notes": ["Si3H8* is bound differently on the clean face (Si to 1 Rh and 1 Si; H to 1 Rh (×2); H to 1 Si (×2); Si to 1 Rh), so the two faces' values are of unlike states.", "The clean face's top is no saddle.", "In RPBE the reactant lies above the free molecule at this structure, so barriers and rates from that state mean little there."], "doubts": ["Some of these results are doubtful; see the notes after them."], "notes_on_the_results": {"doubts": ["On PET-MAD 8 of 56 starts of Si3H8* broke up, so it may split where it reaches the slab, as most of those starts put it in a ready hole in the layer. Its state is only the lowest that stayed whole.", "In rev-vdW-DF2 3 of 5 starts of Si3H8* on the clean face didn't stay as they were. The lowest of those became SiH3SiHSiH3* + H*, 0.37 eV below the given state, which may be short-lived.", "On PET-MAD 14 of 48 starts of Si3H8* on the clean face broke up, so it may split as it lands. Its state is only the lowest that stayed whole.", "In rev-vdW-DF2 1 of 5 starts of SiH3SiH2* didn't stay as they were. The lowest of those bonded to a spectator, or changed or pushed off one, 0.23 eV below the given state, which may be short-lived.", "In rev-vdW-DF2 1 of 5 starts of SiH3* on the clean face didn't stay as they were. The lowest of those became SiH2* + H*, 0.12 eV below the given state, which may be short-lived."]}, "run_times": ["a search for a fragment's layers with the learned potential PET-MAD (144 atoms): 4,945 s on 16 vCPUs (AMD EPYC).", "anneals by molecular dynamics, and relaxations with a learned potential, and not DFT (124 atoms): 67 s on one shared H100.", "relaxations with a learned potential, and not DFT (124 atoms): 1 s on one shared H100.", "rev-vdW-DF2 relaxation of a slab in our DFT code, 5 runs (124 atoms): 134 to 1,182 s each on 16 vCPUs (AMD EPYC, Intel Xeon).", "rev-vdW-DF2 single point on a slab in our DFT code, with a search for lower electronic states, 4 runs (124 to 135 atoms): 41 to 488 s each on 16 vCPUs (AMD EPYC, Intel Xeon).", "a search for a fragment's poses with the learned potential PET-MAD (107 atoms): 366 s on 16 vCPUs (AMD EPYC).", "a search for a step's saddles with the learned potential PET-MAD, 2 runs (107 to 135 atoms): 3,406 to 5,411 s each on 16 vCPUs (AMD EPYC, Intel Xeon).", "a search for a fragment's poses among spectators with the learned potential PET-MAD (135 atoms): 1,029 s on 16 vCPUs (Intel Xeon).", "rev-vdW-DF2 search for a saddle and its ends in our DFT code, with the learned potential PET-MAD choosing the steps (135 atoms): 13,208 s on 16 vCPUs (Intel Xeon).", "r²SCAN+rVV10 single point on a slab in our DFT code, with a search for lower electronic states, 2 runs (124 to 135 atoms): 258 to 410 s each on 16 vCPUs (Intel Xeon).", "optB88-vdW single point on a slab in our DFT code, with a search for lower electronic states, 2 runs (124 to 135 atoms): 46 to 73 s each on 16 vCPUs (AMD EPYC, Intel Xeon).", "RPBE single point on a slab in our DFT code, with a search for lower electronic states, 2 runs (124 to 135 atoms): 73 to 79 s each on 16 vCPUs (Intel Xeon).", "rev-vdW-DF2 relaxation of a held top in our DFT code, with the learned potential PET-MAD choosing the steps (135 atoms): 400 s on 16 vCPUs (Intel Xeon).", "rev-vdW-DF2 force constants of an adsorbate by finite differences in our DFT code, 2 runs (135 atoms): 810 to 2,721 s each on 16 vCPUs (AMD EPYC, Intel Xeon)."]}